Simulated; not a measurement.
{"formula": "Fr3UBr6", "space_group": "P2_1/c", "property": "Bader charges", "method": {"name": "r²SCAN+U (U = 1 eV on uranium), with Bader's analysis of the density", "program": "our DFT code", "known_error": "In our tests on over 100 crystals, our DFT code's and VASP's mean charges of an element differed by 0.01 e in the median, and by about 0.3 e at most, in perchlorates, where our DFT code's match a calculation with all the electrons."}, "notes": ["A Bader charge is not an oxidation state: in a salt it's usually smaller, and in an alloy it also counts how the atoms share the space.", "Our own script averages the atoms' charges, and gives any maximum of the density on a bond between two like atoms of a non-metal or metalloid to those atoms.", "The values leave out spin–orbit coupling.", "The remaining notes are on the crystal's structure and ground state.", "Nearly all the compounds of Fr from which the hull is built are copies of like elements' compounds, so a missing competing phase is likelier than usual.", "The ground state's moments on uranium are the spins alone, without the orbital moments that spin–orbit coupling brings. The real moments on uranium, and their order, may be quite different, or they may vanish.", "In our tests on UO₂, CeO₂ and CeF₃, the gap in r²SCAN+U was about 1 to 3 eV too narrow (against the measured gaps in Chen and Kaltsoyannis, J. Phys. Chem. C 126, 11426, 2022; Lukens et al., Chemical Science, 2023; and Itoh et al., Journal of Luminescence, 2009).", "With spin–orbit coupling a gap in r²SCAN+U is usually too narrow, so it needn't be nearer the real one than the gap without.", "r²SCAN+U can choose the wrong magnetic order, or give one to a crystal that really has none."], "caution": "The crystal's structure or ground state is in some doubt; see the notes after the results.", "values": {"mean_charges_e": {"Fr": 0.87, "U": 2.03, "Br": -0.77}, "mean_basin_volumes_Å3": {"Fr": 46.6, "U": 22.9, "Br": 46.2}}, "structure": {"cell": {"a": 8.522, "b": 9.247, "c": 14.62, "beta": 123.32}, "sites": [["Fr", "2a", 0, 0, 0], ["Fr", "4e", 0.2143, 0.0741, 0.7448], ["U", "2d", 0.5, 0, 0.5], ["Br", "4e", 0.1737, 0.169, 0.4543], ["Br", "4e", 0.2698, 0.7356, 0.4295], ["Br", "4e", 0.3969, 0.0531, 0.2766]], "relaxed_in": "r²SCAN+U (U = 1 eV on uranium)", "starting_structure": "a guess, made by putting other elements into another crystal's structure, with its cell estimated from like compounds, by learned potentials and a fit to DFT's volumes"}, "ground_state": {"method": "r²SCAN+U", "program": "our DFT code", "energy_above_hull_meV_per_atom": 0, "magnetic_order": "ferromagnetic", "kind_of_order_is_decided_in_this_method": false}, "notes_on_the_results": {"notes": ["The basins leave out 9% of the cell, where the density is under 0.001 electrons per bohr³.", "The remaining notes are on the crystal's structure and ground state.", "The magnetic order is undecided, since the lowest states are too close to rank with confidence. The spins lie 8.5 Å or more apart and hardly couple, so they would be paramagnetic at all but the lowest temperatures."]}, "run_times": {"this_property": ["Our DFT code, r²SCAN+U single point with Bader charges (20 atoms, 48 k-points, spin-polarised): 2.0 min on 16 vCPUs (Intel Xeon)."]}}